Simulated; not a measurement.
{"material": "monolayer h-BN on Rh(111)", "family": "monolayer boron nitride on conductors", "design": {"channel": "h-BN", "contact": "Rh", "face": null}, "system": "monolayer h-BN on Rh(111)", "channel": "h-BN", "contact": "Rh", "contact_structure": "fcc", "contact_face": "(111)", "method": "One unstrained sheet on a slab of the contact, relaxed in r²SCAN+rVV10 by our DFT code, with 0.1 eV of Gaussian smearing, from a structure that the learned potential PET-MAD had chosen and relaxed. The free sheet's HSE06 band edges, with spin–orbit shifts from r²SCAN in VASP, are placed by the electrostatic potential at the sheet's innermost atoms. The values are the cells' weighted mean.", "check_against_measurements": {"summary": "Against published spectra on nine clean conductors (graphite, and faces of Cu, Ni, Pt, Ir, Rh and Ru, such as those of Fernandez et al.), the hole barriers were all too low, by 0.49 eV on average. The change from one contact to another was 0.40 eV off (root mean square), against 0.93 for predicting no change, or 0.39 against 0.52 without Ni. Rh counts at the upper of its two bands, and Ru at an upper band that was read by eye from a figure of Brugger et al. (2008). With the value that they state, the change is 1.14 eV off, against 1.44. A tenth measured contact gave no result. The other properties, the metallic compounds and the layered conductors but graphite weren't compared. These figures are from single relaxations, with no second start close to the contact.", "properties": {"hole barrier": {"bar": "missed, with an error in a change of 1.14 eV if Ru counts at its source's own value, against a bar of 0.40 and 1.44 for predicting no change, though the least resolved change rests on the 0.40 eV that its upper band gives", "least_change_taken_as_resolved": "0.4 eV"}}}, "known_limit": "A grown sheet's large moiré, with its tightly and loosely bound regions, isn't represented. Free h-BN's calculated conduction edge lies at Γ and near the vacuum level, so it is probably a diffuse state outside the sheet, which a contact would move. It was shifted rigidly all the same. The barrier to the sheet's own band at K is about 0.5 eV higher. The relaxation finds one minimum, from a learned potential's choice, though the sheet may have both a close one and a distant one.", "limits": "This is an ideal, clean and static contact to an undoped sheet, unlike a metal that is evaporated straight onto one. The free sheet's edges are moved rigidly, which leaves out the contact's screening of the gap and the mixing of their states. Barriers read from transistors can be far lower. Only pure Fe, Co and Ni have spin, and no charge density wave is looked for. The sheet can shift one thin slab's work function by up to about 0.3 eV.", "definitions": "The electron barrier is the sheet's conduction edge less the Fermi level, and the hole barrier the Fermi level less its valence edge. The spacing is between the two facing planes of atoms. The work of separation parts the two without letting either relax.", "free_sheet": {"structure": "honeycomb", "lattice_A": [2.499, 2.499], "ionisation_energy_eV": 6.576, "electron_affinity_eV": 0.955}, "values": {"electron_barrier_eV": 3.157, "hole_barrier_eV": 2.464, "work_function_of_slab_underside_eV": 5.252, "vacuum_level_change_on_adding_sheet_eV": -0.996, "rigid_work_of_separation_J_per_m2": 0.497, "spacing_between_outer_planes_A": 3.221}, "cells": [{"contact_thickness": "4 planes", "contact_strains": [0.037, -0.04], "area_A2": 86.56, "weight": 0.5, "values": {"electron_barrier_eV": 3.138, "hole_barrier_eV": 2.483, "work_function_of_slab_underside_eV": 5.231, "vacuum_level_change_on_adding_sheet_eV": -0.993, "rigid_work_of_separation_J_per_m2": 0.496, "spacing_between_outer_planes_A": 3.22}, "largest_force_eV_per_A": 0.021, "structure_from_learned_potential": {"cell_A": [[-2.499, 8.658, 0.0], [-9.998, 0.0, 0.0], [0.0, 0.0, 23.459]], "symbols": ["B", "N", "B", "N", "B", "N", "B", "N", "B", "N", "B", "N", "B", "N", "B", "N", "B", "N", "B", "N", "B", "N", "B", "N", "B", "N", "B", "N", "B", "N", "B", "N", "Rh", "Rh", "Rh", "Rh", "Rh", "Rh", "Rh", "Rh", "Rh", "Rh", "Rh", "Rh", "Rh", "Rh", "Rh", "Rh", "Rh", "Rh", "Rh", "Rh", "Rh", "Rh", "Rh", "Rh", "Rh", "Rh", "Rh", "Rh", "Rh", "Rh", "Rh", "Rh", "Rh", "Rh", "Rh", "Rh", "Rh", "Rh", "Rh", "Rh", "Rh", "Rh", "Rh", "Rh", "Rh", "Rh", "Rh", "Rh", "Rh", "Rh", "Rh", "Rh", "Rh", "Rh", "Rh", "Rh"], "positions_A": [[-11.35, 6.269, 16.381], [-11.349, 7.711, 16.375], [-12.602, 8.431, 16.297], [-12.602, 9.875, 16.298], [-13.847, 10.603, 16.194], [-13.852, 12.048, 16.292], [-15.084, 12.78, 16.119], [-15.103, 14.21, 16.306], [-8.851, 6.265, 16.354], [-8.845, 7.708, 16.275], [-10.103, 8.42, 16.2], [-10.109, 9.859, 16.044], [-11.359, 10.594, 16.171], [-11.352, 12.035, 16.288], [-12.601, 12.765, 16.353], [-12.599, 14.205, 16.459], [-6.358, 6.267, 16.191], [-6.352, 7.712, 16.217], [-7.602, 8.411, 16.059], [-7.596, 9.858, 15.809], [-8.879, 10.585, 15.757], [-8.877, 12.049, 15.838], [-10.121, 12.768, 16.119], [-10.103, 14.198, 16.306], [-3.854, 6.273, 16.215], [-3.857, 7.712, 16.306], [-5.1, 8.432, 16.162], [-5.095, 9.882, 16.093], [-6.329, 10.588, 15.794], [-6.335, 12.063, 15.841], [-7.602, 12.79, 15.832], [-7.608, 14.207, 16.13], [-0.041, 0.017, 13.49], [-1.964, 1.863, 13.49], [-4.689, 1.24, 13.572], [-7.409, 0.636, 13.505], [-1.271, 4.344, 13.491], [-3.931, 3.736, 13.579], [-6.654, 3.138, 13.583], [-9.326, 2.502, 13.483], [-3.252, 6.217, 13.476], [-5.931, 5.619, 13.475], [-8.617, 4.981, 13.481], [-5.213, 8.065, 13.476], [-7.926, 7.437, 13.475], [-10.587, 6.811, 13.482], [-2.083, 7.215, 11.322], [-1.547, 0.412, 11.322], [-6.725, 8.452, 11.322], [-9.403, 7.834, 11.322], [-10.831, 2.886, 11.322], [-3.511, 2.268, 11.322], [-6.189, 1.649, 11.322], [-8.867, 1.031, 11.322], [-2.797, 4.741, 11.322], [-5.475, 4.123, 11.322], [-8.153, 3.504, 11.322], [-4.761, 6.597, 11.322], [-7.439, 5.978, 11.322], [-10.117, 5.36, 11.322], [-1.666, 5.772, 9.161], [-3.63, 7.628, 9.161], [-6.308, 7.009, 9.161], [-8.986, 6.391, 9.161], [-0.417, 1.443, 9.161], [-3.094, 0.825, 9.161], [-5.772, 0.206, 9.161], [-10.95, 8.246, 9.161], [-2.38, 3.298, 9.161], [-5.058, 2.68, 9.161], [-7.736, 2.062, 9.161], [-4.344, 5.154, 9.161], [-7.022, 4.535, 9.161], [-9.7, 3.917, 9.161], [-1.25, 4.329, 7.0], [-3.214, 6.184, 7.0], [-5.892, 5.566, 7.0], [-8.57, 4.948, 7.0], [-2.499, 8.658, 7.0], [-5.177, 8.04, 7.0], [-7.855, 7.421, 7.0], [-10.533, 6.803, 7.0], [-1.964, 1.855, 7.0], [-4.642, 1.237, 7.0], [-7.32, 0.618, 7.0], [-3.928, 3.711, 7.0], [-6.606, 3.092, 7.0], [-9.284, 2.474, 7.0]]}, "structure_after_dft": {"cell_A": [[-2.499, 8.658, 0.0], [-9.998, 0.0, 0.0], [0.0, 0.0, 23.459]], "symbols": ["B", "N", "B", "N", "B", "N", "B", "N", "B", "N", "B", "N", "B", "N", "B", "N", "B", "N", "B", "N", "B", "N", "B", "N", "B", "N", "B", "N", "B", "N", "B", "N", "Rh", "Rh", "Rh", "Rh", "Rh", "Rh", "Rh", "Rh", "Rh", "Rh", "Rh", "Rh", "Rh", "Rh", "Rh", "Rh", "Rh", "Rh", "Rh", "Rh", "Rh", "Rh", "Rh", "Rh", "Rh", "Rh", "Rh", "Rh", "Rh", "Rh", "Rh", "Rh", "Rh", "Rh", "Rh", "Rh", "Rh", "Rh", "Rh", "Rh", "Rh", "Rh", "Rh", "Rh", "Rh", "Rh", "Rh", "Rh", "Rh", "Rh", "Rh", "Rh", "Rh", "Rh", "Rh", "Rh"], "positions_A": [[-11.362, 6.281, 16.563], [-11.36, 7.723, 16.573], [-12.611, 8.444, 16.553], [-12.611, 9.888, 16.551], [-13.859, 10.611, 16.519], [-13.862, 12.055, 16.534], [-15.11, 12.778, 16.494], [-15.113, 14.219, 16.545], [-8.862, 6.279, 16.553], [-8.859, 7.722, 16.54], [-10.11, 8.442, 16.523], [-10.11, 9.885, 16.486], [-11.362, 10.608, 16.51], [-11.363, 12.05, 16.531], [-12.612, 12.776, 16.546], [-12.612, 14.217, 16.583], [-6.365, 6.28, 16.518], [-6.361, 7.724, 16.532], [-7.61, 8.442, 16.489], [-7.609, 9.887, 16.434], [-8.863, 10.607, 16.43], [-8.865, 12.051, 16.432], [-10.115, 12.774, 16.491], [-10.113, 14.215, 16.543], [-3.865, 6.282, 16.528], [-3.864, 7.724, 16.564], [-5.112, 8.446, 16.522], [-5.112, 9.891, 16.505], [-6.359, 10.61, 16.439], [-6.363, 12.056, 16.436], [-7.615, 12.776, 16.439], [-7.615, 14.217, 16.505], [-0.049, 0.027, 13.29], [-2.01, 1.876, 13.292], [-4.698, 1.26, 13.302], [-7.376, 0.649, 13.297], [-1.294, 4.352, 13.291], [-3.967, 3.733, 13.304], [-6.651, 3.126, 13.302], [-9.331, 2.504, 13.29], [-3.256, 6.21, 13.292], [-5.933, 5.597, 13.292], [-8.616, 4.978, 13.288], [-5.228, 8.066, 13.288], [-7.911, 7.448, 13.289], [-10.584, 6.829, 13.289], [-2.083, 7.215, 11.134], [-1.547, 0.412, 11.134], [-6.725, 8.452, 11.134], [-9.403, 7.834, 11.134], [-10.831, 2.886, 11.134], [-3.511, 2.268, 11.134], [-6.189, 1.649, 11.134], [-8.867, 1.031, 11.134], [-2.797, 4.741, 11.134], [-5.475, 4.123, 11.134], [-8.153, 3.504, 11.134], [-4.761, 6.597, 11.134], [-7.439, 5.978, 11.134], [-10.117, 5.36, 11.134], [-1.666, 5.772, 8.988], [-3.63, 7.628, 8.988], [-6.308, 7.009, 8.988], [-8.986, 6.391, 8.988], [-0.417, 1.443, 8.988], [-3.094, 0.825, 8.988], [-5.772, 0.206, 8.988], [-10.95, 8.246, 8.988], [-2.38, 3.298, 8.988], [-5.058, 2.68, 8.988], [-7.736, 2.062, 8.988], [-4.344, 5.154, 8.988], [-7.022, 4.535, 8.988], [-9.7, 3.917, 8.988], [-1.25, 4.329, 6.83], [-3.214, 6.184, 6.83], [-5.892, 5.566, 6.83], [-8.57, 4.948, 6.83], [-2.499, 8.658, 6.83], [-5.177, 8.04, 6.83], [-7.855, 7.421, 6.83], [-10.533, 6.803, 6.83], [-1.964, 1.855, 6.83], [-4.642, 1.237, 6.83], [-7.32, 0.618, 6.83], [-3.928, 3.711, 6.83], [-6.606, 3.092, 6.83], [-9.284, 2.474, 6.83]]}}, {"contact_thickness": "5 planes", "contact_strains": [0.037, -0.04], "area_A2": 86.56, "weight": 0.5, "values": {"electron_barrier_eV": 3.176, "hole_barrier_eV": 2.444, "work_function_of_slab_underside_eV": 5.273, "vacuum_level_change_on_adding_sheet_eV": -0.999, "rigid_work_of_separation_J_per_m2": 0.498, "spacing_between_outer_planes_A": 3.222}, "largest_force_eV_per_A": 0.032, "structure_from_learned_potential": {"cell_A": [[-2.499, 8.658, 0.0], [-9.998, 0.0, 0.0], [0.0, 0.0, 25.66]], "symbols": ["B", "N", "B", "N", "B", "N", "B", "N", "B", "N", "B", "N", "B", "N", "B", "N", "B", "N", "B", "N", "B", "N", "B", "N", "B", "N", "B", "N", "B", "N", "B", "N", "Rh", "Rh", "Rh", "Rh", "Rh", "Rh", "Rh", "Rh", "Rh", "Rh", "Rh", "Rh", "Rh", "Rh", "Rh", "Rh", "Rh", "Rh", "Rh", "Rh", "Rh", "Rh", "Rh", "Rh", "Rh", "Rh", "Rh", "Rh", "Rh", "Rh", "Rh", "Rh", "Rh", "Rh", "Rh", "Rh", "Rh", "Rh", "Rh", "Rh", "Rh", "Rh", "Rh", "Rh", "Rh", "Rh", "Rh", "Rh", "Rh", "Rh", "Rh", "Rh", "Rh", "Rh", "Rh", "Rh", "Rh", "Rh", "Rh", "Rh", "Rh", "Rh", "Rh", "Rh", "Rh", "Rh", "Rh", "Rh", "Rh", "Rh"], "positions_A": [[-18.138, 4.413, 18.376], [-18.131, 5.855, 18.494], [-19.379, 6.585, 18.552], [-19.377, 8.025, 18.66], [-20.628, 8.748, 18.585], [-20.627, 10.189, 18.583], [-21.879, 10.909, 18.501], [-21.881, 12.353, 18.501], [-15.658, 4.405, 17.953], [-15.656, 5.869, 18.038], [-16.9, 6.587, 18.324], [-16.881, 8.017, 18.508], [-18.129, 8.743, 18.556], [-18.123, 10.187, 18.477], [-19.381, 10.898, 18.404], [-19.388, 12.337, 18.246], [-13.108, 4.408, 17.988], [-13.114, 5.884, 18.036], [-14.382, 6.61, 18.03], [-14.387, 8.027, 18.33], [-15.636, 8.745, 18.391], [-15.629, 10.19, 18.415], [-16.88, 10.889, 18.259], [-16.874, 12.336, 18.005], [-10.628, 4.423, 18.39], [-10.633, 5.869, 18.484], [-11.865, 6.6, 18.314], [-11.884, 8.029, 18.506], [-13.133, 8.75, 18.415], [-13.135, 10.191, 18.505], [-14.378, 10.91, 18.358], [-14.373, 12.361, 18.289], [-0.033, 0.031, 15.676], [-1.994, 1.878, 15.676], [-4.708, 1.251, 15.675], [-7.368, 0.624, 15.682], [-1.243, 4.334, 15.691], [-3.969, 3.712, 15.775], [-6.689, 3.107, 15.706], [-9.318, 2.488, 15.691], [-3.21, 6.208, 15.782], [-5.934, 5.609, 15.786], [-8.605, 4.973, 15.683], [-5.213, 8.091, 15.674], [-7.898, 7.453, 15.681], [-10.548, 6.816, 15.691], [-2.083, 7.215, 13.531], [-1.547, 0.412, 13.531], [-6.725, 8.452, 13.531], [-9.403, 7.834, 13.531], [-10.831, 2.886, 13.531], [-3.511, 2.268, 13.531], [-6.189, 1.649, 13.531], [-8.867, 1.031, 13.531], [-2.797, 4.741, 13.531], [-5.475, 4.123, 13.531], [-8.153, 3.504, 13.531], [-4.761, 6.597, 13.531], [-7.439, 5.978, 13.531], [-10.117, 5.36, 13.531], [-1.666, 5.772, 11.341], [-3.63, 7.628, 11.341], [-6.308, 7.009, 11.341], [-8.986, 6.391, 11.341], [-0.417, 1.443, 11.341], [-3.094, 0.825, 11.341], [-5.772, 0.206, 11.341], [-10.95, 8.246, 11.341], [-2.38, 3.298, 11.341], [-5.058, 2.68, 11.341], [-7.736, 2.062, 11.341], [-4.344, 5.154, 11.341], [-7.022, 4.535, 11.341], [-9.7, 3.917, 11.341], [-1.25, 4.329, 9.155], [-3.214, 6.184, 9.155], [-5.892, 5.566, 9.155], [-8.57, 4.948, 9.155], [-2.499, 8.658, 9.155], [-5.177, 8.04, 9.155], [-7.855, 7.421, 9.155], [-10.533, 6.803, 9.155], [-1.964, 1.855, 9.155], [-4.642, 1.237, 9.155], [-7.32, 0.618, 9.155], [-3.928, 3.711, 9.155], [-6.606, 3.092, 9.155], [-9.284, 2.474, 9.155], [-0.833, 2.886, 7.0], [-2.797, 4.741, 7.0], [-5.475, 4.123, 7.0], [-8.153, 3.504, 7.0], [-12.081, 7.215, 7.0], [-4.761, 6.597, 7.0], [-7.439, 5.978, 7.0], [-10.117, 5.36, 7.0], [-1.547, 0.412, 7.0], [-6.725, 8.452, 7.0], [-9.403, 7.834, 7.0], [-3.511, 2.268, 7.0], [-6.189, 1.649, 7.0], [-8.867, 1.031, 7.0]]}, "structure_after_dft": {"cell_A": [[-2.499, 8.658, 0.0], [-9.998, 0.0, 0.0], [0.0, 0.0, 25.66]], "symbols": ["B", "N", "B", "N", "B", "N", "B", "N", "B", "N", "B", "N", "B", "N", "B", "N", "B", "N", "B", "N", "B", "N", "B", "N", "B", "N", "B", "N", "B", "N", "B", "N", "Rh", "Rh", "Rh", "Rh", "Rh", "Rh", "Rh", "Rh", "Rh", "Rh", "Rh", "Rh", "Rh", "Rh", "Rh", "Rh", "Rh", "Rh", "Rh", "Rh", "Rh", "Rh", "Rh", "Rh", "Rh", "Rh", "Rh", "Rh", "Rh", "Rh", "Rh", "Rh", "Rh", "Rh", "Rh", "Rh", "Rh", "Rh", "Rh", "Rh", "Rh", "Rh", "Rh", "Rh", "Rh", "Rh", "Rh", "Rh", "Rh", "Rh", "Rh", "Rh", "Rh", "Rh", "Rh", "Rh", "Rh", "Rh", "Rh", "Rh", "Rh", "Rh", "Rh", "Rh", "Rh", "Rh", "Rh", "Rh", "Rh", "Rh"], "positions_A": [[-18.16, 4.42, 18.741], [-18.161, 5.863, 18.761], [-19.409, 6.588, 18.777], [-19.409, 8.03, 18.814], [-20.659, 8.752, 18.794], [-20.658, 10.194, 18.805], [-21.908, 10.915, 18.785], [-21.908, 12.359, 18.783], [-15.66, 4.42, 18.662], [-15.663, 5.864, 18.66], [-16.913, 6.587, 18.72], [-16.911, 8.028, 18.772], [-18.16, 8.75, 18.783], [-18.156, 10.194, 18.772], [-19.408, 10.912, 18.753], [-19.408, 12.356, 18.715], [-13.157, 4.424, 18.67], [-13.161, 5.869, 18.666], [-14.412, 6.59, 18.669], [-14.413, 8.03, 18.734], [-15.662, 8.752, 18.748], [-15.658, 10.195, 18.763], [-16.908, 10.914, 18.721], [-16.906, 12.359, 18.667], [-10.659, 4.424, 18.752], [-10.662, 5.868, 18.766], [-11.91, 6.591, 18.725], [-11.913, 8.032, 18.776], [-13.162, 8.753, 18.758], [-13.161, 10.195, 18.796], [-14.409, 10.917, 18.754], [-14.408, 12.362, 18.737], [-0.04, 0.02, 15.52], [-2.012, 1.875, 15.516], [-4.696, 1.258, 15.516], [-7.369, 0.638, 15.518], [-1.295, 4.345, 15.52], [-3.982, 3.728, 15.531], [-6.661, 3.117, 15.526], [-9.331, 2.496, 15.517], [-3.251, 6.201, 15.532], [-5.934, 5.594, 15.529], [-8.615, 4.973, 15.518], [-5.216, 8.065, 15.52], [-7.9, 7.446, 15.517], [-10.575, 6.82, 15.519], [-2.083, 7.215, 13.368], [-1.547, 0.412, 13.368], [-6.725, 8.452, 13.368], [-9.403, 7.834, 13.368], [-10.831, 2.886, 13.368], [-3.511, 2.268, 13.368], [-6.189, 1.649, 13.368], [-8.867, 1.031, 13.368], [-2.797, 4.741, 13.368], [-5.475, 4.123, 13.368], [-8.153, 3.504, 13.368], [-4.761, 6.597, 13.368], [-7.439, 5.978, 13.368], [-10.117, 5.36, 13.368], [-1.666, 5.772, 11.186], [-3.63, 7.628, 11.186], [-6.308, 7.009, 11.186], [-8.986, 6.391, 11.186], [-0.417, 1.443, 11.186], [-3.094, 0.825, 11.186], [-5.772, 0.206, 11.186], [-10.95, 8.246, 11.186], [-2.38, 3.298, 11.186], [-5.058, 2.68, 11.186], [-7.736, 2.062, 11.186], [-4.344, 5.154, 11.186], [-7.022, 4.535, 11.186], [-9.7, 3.917, 11.186], [-1.25, 4.329, 9.0], [-3.214, 6.184, 9.0], [-5.892, 5.566, 9.0], [-8.57, 4.948, 9.0], [-2.499, 8.658, 9.0], [-5.177, 8.04, 9.0], [-7.855, 7.421, 9.0], [-10.533, 6.803, 9.0], [-1.964, 1.855, 9.0], [-4.642, 1.237, 9.0], [-7.32, 0.618, 9.0], [-3.928, 3.711, 9.0], [-6.606, 3.092, 9.0], [-9.284, 2.474, 9.0], [-0.833, 2.886, 6.848], [-2.797, 4.741, 6.848], [-5.475, 4.123, 6.848], [-8.153, 3.504, 6.848], [-12.081, 7.215, 6.848], [-4.761, 6.597, 6.848], [-7.439, 5.978, 6.848], [-10.117, 5.36, 6.848], [-1.547, 0.412, 6.848], [-6.725, 8.452, 6.848], [-9.403, 7.834, 6.848], [-3.511, 2.268, 6.848], [-6.189, 1.649, 6.848], [-8.867, 1.031, 6.848]]}}], "run_times": ["starting structure from the learned potential PET-MAD, 2 runs (88 to 102 atoms): 110 to 120 s each on 16 vCPUs (AMD EPYC).", "r²SCAN+rVV10 relaxation in our DFT code (88 atoms): 656 s on 16 vCPUs (AMD EPYC).", "r²SCAN+rVV10 single point in our DFT code, 2 runs (88 to 102 atoms): 90 to 264 s each on 60 vCPUs (AMD EPYC).", "r²SCAN+rVV10 single points on the whole and its two parts in our DFT code (88 atoms): 196 s on 16 vCPUs (AMD EPYC).", "r²SCAN+rVV10 relaxation in our DFT code (102 atoms): 1,567 s on 60 vCPUs (AMD EPYC).", "r²SCAN+rVV10 single points on the whole and its two parts in our DFT code (102 atoms): 70 s on 60 vCPUs (AMD EPYC)."]}